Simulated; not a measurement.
{"formula": "Ba2PtZn7", "space_group": "P-4m2", "property": "relaxed structure and formation energy", "method": {"name": "r²SCAN", "program": "dft", "known_error": "On alloys and other crystals with few anions or none in our tests, it missed measured formation enthalpies by 0.05 eV per atom and volumes by 1.5% on average. Its competing phases and elements may have used any of our builds. Put on one zero, their energies agreed within 0.13 meV per atom in nine of ten, but about one magnetic run in fifty ended in another state."}, "notes": ["The values with spin–orbit coupling rest on a further run, with no atom moved. All the others leave it out.", "The hull is built from a list of measured and predicted phases of these elements, in the same method. Most of those were relaxed by a learned potential and then loosely by DFT, which in a few left the potential's cell as it was.", "In our tests the cohesive energies of 22 transition metals missed by 0.4 eV per atom on average, and a compound carries its elements' errors in proportion.", "The states at the Fermi level are averaged over about 0.1 eV.", "A label such as Zn1 counts that element's sites, in the structure's order.", "The formation energy is relative to bcc Ba, fcc Pt and hcp Zn.", "Our list of phases has no other structure of this formula, so none was compared."], "structure": {"cell": {"a": 4.474, "c": 10.78}, "sites": [["Ba", "2g", 0, 0.5, 0.2444], ["Pt", "1a", 0, 0, 0], ["Zn", "1b", 0.5, 0.5, 0], ["Zn", "1c", 0.5, 0.5, 0.5], ["Zn", "1d", 0, 0, 0.5], ["Zn", "2g", 0, 0.5, 0.6206], ["Zn", "2g", 0, 0.5, 0.8819]], "relaxed_in": "r²SCAN", "before_relaxation": {"source": "a calculated one from the Alexandria database", "space_group": "P-4m2", "cell": {"a": 4.483, "c": 11.104}, "sites": [["Ba", "2g", 0, 0.5, 0.245], ["Pt", "1a", 0, 0, 0], ["Zn", "1b", 0.5, 0.5, 0], ["Zn", "1c", 0.5, 0.5, 0.5], ["Zn", "1d", 0, 0, 0.5], ["Zn", "2g", 0, 0.5, 0.6262], ["Zn", "2g", 0, 0.5, 0.879]]}}, "values": {"formation_energy_eV_per_atom": -0.305, "energy_above_hull_meV_per_atom": 91, "cohesive_energy_eV_per_atom": 2.31, "band_gap_eV": 0.0, "states_at_fermi_level_per_eV_per_atom": 0.58, "unenhanced_sommerfeld_coefficient_mJ_per_K2_per_mol_of_atoms": 1.37, "density_g_per_cm3": 7.14, "volume_Å3_per_atom": 21.58, "magnetic_order": "none", "formation_energy_with_spin_orbit_eV_per_atom": -0.297, "band_gap_with_spin_orbit_eV": 0.0, "states_at_fermi_level_with_spin_orbit_per_eV_per_atom": 0.58, "dimensions_of_bonding": 3, "is_polar": false, "nearest_neighbours_Å": {"Pt–Zn": 2.57, "Zn–Zn": 2.57, "Ba–Zn": 3.44}, "neighbours": {"Ba": "14 Zn at 3.44 to 3.55 Å and 2 Pt at 3.46 Å", "Pt": "8 Zn (4 at 2.57 and 4 at 3.16 Å) and 4 Ba at 3.46 Å", "Zn1": "4 Zn at 2.57 Å, 4 Pt at 3.16 Å and 4 Ba at 3.46 Å", "Zn2 and Zn3": "8 Zn (4 at 2.59 and 4 at 3.16 Å) and 4 Ba at 3.55 Å", "Zn4": "5 Zn (4 at 2.59 and 1 at 2.82 Å) and 4 Ba at 3.48 Å", "Zn5": "2 Pt at 2.57 Å, 3 Zn (2 at 2.57 and 1 at 2.82 Å) and 4 Ba at 3.44 Å"}, "lowest_mixture_of_other_formulas": [{"formula": "BaZn5", "space_group": "Cmcm", "share_of_atoms": 0.6, "formation_energy_eV_per_atom": -0.26, "structure_is_from": "the Materials Project"}, {"formula": "BaPtZn2", "space_group": "Cmcm", "share_of_atoms": 0.4, "formation_energy_eV_per_atom": -0.602, "structure_is_by_analogy": true}], "energy_above_that_mixture_meV_per_atom": 91}, "notes_on_the_results": {"notes": ["DFT reaches this structure both by itself and after a learned potential has taken the relaxation's first steps. No distortion of lower symmetry was looked for, except any that an order of spins or orbitals brings, so the crystal may be unstable against one.", "No lower state came from starting with parallel spins."]}, "run_times": {"relaxation_and_ground_state": ["The learned potential PET-MAD, first guess at the structure, which DFT may not use (10 atoms): 14 s on 4 vCPUs (Intel Xeon).", "r²SCAN single point, 6 runs (10 atoms): from 11 s (144 k-points, light settings) to 24 s (384 k-points) on 4 vCPUs (AMD EPYC), summing to 1.9 min.", "r²SCAN relaxation (10 atoms, 192 k-points, 7 steps): 15 s on 16 vCPUs (AMD EPYC).", "r²SCAN relaxation (10 atoms, 72 k-points, spin-polarised, 4 steps): 46 s on 4 vCPUs (AMD EPYC).", "r²SCAN single point with band energies (10 atoms, 196 k-points, bands at 121 k-points): 10 s on 16 vCPUs (AMD EPYC).", "r²SCAN single point with density of states (10 atoms, 147 k-points, 1,176-point k-mesh for the density of states): 11 s on 16 vCPUs (AMD EPYC).", "r²SCAN+SOC single point with density of states (10 atoms, 147 k-points, 1,176-point k-mesh for the density of states): 38 s on 16 vCPUs (AMD EPYC).", "Together these used 31 vCPU-minutes."]}}